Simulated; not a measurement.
{"formula": "BaNiH6", "space_group": "R-3m", "property": "Bader charges", "method": {"name": "r²SCAN, with Bader's analysis of the density", "program": "our DFT code", "known_error": "In our tests on over 100 crystals, our DFT code's and VASP's mean charges of an element differed by 0.01 e in the median, and by about 0.3 e at most, in perchlorates, where our DFT code's match a calculation with all the electrons."}, "notes": ["A Bader charge is not an oxidation state: in a salt it's usually smaller, and in an alloy it also counts how the atoms share the space.", "Our own script averages the atoms' charges, and gives any maximum of the density on a bond between two like atoms of a non-metal or metalloid to those atoms.", "The remaining notes are on the crystal's structure and ground state.", "The gap in r²SCAN is typically 20 to 30% too narrow, by our tests."], "structure": {"cell": {"a": 4.977, "c": 12.229}, "sites": [["Ba", "3a", 0, 0, 0], ["Ni", "3b", 0, 0, 0.5], ["H", "18h", 0.1432, 0.8568, 0.4322]], "relaxed_in": "r²SCAN", "starting_structure": "a calculated one from the Alexandria database"}, "values": {"mean_charges_e": {"Ba": 1.57, "Ni": 0.37, "H": -0.32}, "mean_basin_volumes_Å3": {"Ba": 26.0, "Ni": 11.7, "H": 8.3}}, "ground_state": {"method": "r²SCAN", "program": "our DFT code", "energy_above_hull_meV_per_atom": 0, "magnetic_order": "none"}, "run_times": {"this_property": ["Our DFT code, r²SCAN single point with Bader charges (8 atoms, 432 k-points): 6 s on 4 vCPUs (Intel Xeon)."]}}